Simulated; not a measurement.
{"material": "amorphous SiO₂/largely crystalline HfO₂ with an oxide layer of 75% Rb and 25% Ta", "family": "dipole layers between amorphous silica and largely crystalline hafnia", "design": {"dopant": "Ta", "codopant": "Rb", "share": 75}, "added_cations_1e14_per_cm2": {"Rb": 5.44, "Ta": 1.81}, "method": "Learned potentials made this structure. NEP89 quenched the two films, and PET-MAD relaxed them, and then, with every mass set to 25 u, melted the middle of the stack at 5000 K, held it at 3200 K for 4.5 ps, cooled it to 1400 K in 9 ps and then to 100 K, and relaxed it. r²SCAN at 500 eV (PAW, Γ point, dipole correction) then relaxed it for up to 12 steps, towards 0.12 eV/Å. Atoms tagged 0 stayed where the potentials put them, and those tagged 2 moved as one body. The undoped stacks' and crystalline oxides' values were calculated beforehand in the DFT code, with the same PAW files. A threshold shift is the vacuum step of a blank, which is the same stack with a layer of HfO₂, less this stack's.", "check_against_measurements": "This method missed its check: for six elements, differences between mean shifts were 0.32 V off, where 0.25 was allowed and predicting no change gives 0.44. That supports a large change's direction, and not its size. The other quantities are unchecked. No measured shift was compared for Rb.", "limits": "There is no silicon channel, gate metal or fixed charge, and the layer was put at the interface by hand. The potentials have no explicit long-range electrostatics. PET-MAD's energies favour large dipoles more than r²SCAN's do, so it probably exaggerates differences between layers. The slab's free faces can set its gap. The melt's height is fixed by an assumed volume for each oxide, which the added thickness mostly repeats.", "note": "This is one small glass. Its step scatters from glass to glass by 0.6 to 1.2 V, depending on the layer, so only the mean of many is a prediction. A state's shares are as the DFT code divides it among the atoms, and another division would give other shares.", "zero_of_the_shifts": "The blank only adds HfO₂ to HfO₂, which should shift nothing, yet its vacuum step lies 0.26 ± 0.05 V from that of the stack with no layer, for an unknown cause. So the zero of these shifts is unsure by about that much, and those from the blank were mostly more negative than the measured ones.", "threshold_shift_of_all_cells_V": {"mean": -1.514, "standard_error": 0.102, "cells": 122, "mean_from_the_stack_with_no_layer": -1.242}, "r2SCAN": {"vacuum_step_hafnia_less_silica_eV": 2.384, "slab_gap_eV": 0.842, "highest_filled_state_shares": {"O": 0.95, "Si": 0.0, "Hf": 0.04, "Rb": 0.0, "Ta": 0.0}, "lowest_empty_state_shares": {"O": 0.68, "Si": 0.28, "Hf": 0.0, "Rb": 0.04, "Ta": 0.0}, "threshold_shift_V": -3.382, "largest_force_left_eV_per_angstrom": 0.113, "dopants": {"Rb": {"effective_coordination_number": 5.76, "oxygen_bond_angstrom": 2.895, "share_of_its_oxygens_on_Si": 0.55, "share_of_its_oxygens_on_Hf": 0.48}, "Ta": {"effective_coordination_number": 4.64, "oxygen_bond_angstrom": 1.925, "share_of_its_oxygens_on_Si": 0.2, "share_of_its_oxygens_on_Hf": 0.7}}, "Si_O_Si_bridges": 45, "oxygens_on_one_Si": 6, "O_O_bonds": 0}, "structure_from_the_learned_potentials": {"cell_angstrom": [10.5, 10.5, 30.0], "elements": "O O Si Si Si Si O Si O O O Si O O O O O O O O Si Si Si Si O O O O O O O Si O O O O O O Si O Si O O O Si Si Si Si O O Si Si Si O O O Si O O O O O O Si Si Si O O O O O O Hf O O O Hf O Hf O O Hf Hf O Hf O O O O Hf O Hf Hf O O O O O O O O O O O O O O O O Hf O O Hf Hf O Hf O O O O Hf Hf Hf O Hf Hf Hf Hf O O O O O O Hf O O O O Hf Hf O O Hf O O Rb O Rb Ta O O O Rb Ta Rb Rb O Rb O", "tags": "0100001111100111010100100100001000100110110110111110111110110001001100001121112222212221222111221122212121111112122221121212122112112221121121211111111111111111", "positions_angstrom": [[1.488, 1.186, 7.233], [3.426, 1.342, 10.15], [5.208, 3.607, 6.578], [2.001, 6.512, 8.798], [0.108, 1.765, 7.928], [2.524, 10.424, 7.008], [9.183, 5.483, 13.299], [8.143, 1.358, 11.929], [5.219, 2.015, 11.797], [2.929, 0.923, 12.637], [7.478, 2.7, 12.578], [10.142, 4.735, 8.228], [2.964, 9.984, 8.526], [8.557, 7.998, 13.384], [5.269, 9.657, 10.203], [8.245, 0.138, 12.958], [0.076, 7.246, 5.434], [6.17, 9.204, 13.735], [6.92, 10.474, 6.446], [3.402, 9.616, 14.448], [5.449, 0.636, 6.78], [6.545, 5.991, 6.719], [4.036, 4.878, 11.744], [3.738, 6.014, 6.442], [5.057, 3.62, 8.194], [6.602, 3.889, 10.345], [7.717, 6.801, 5.963], [5.443, 2.107, 6.101], [2.614, 6.814, 5.61], [1.752, 9.341, 6.076], [2.214, 7.15, 10.229], [5.653, 4.68, 9.257], [9.348, 0.839, 7.419], [1.266, 7.563, 7.802], [7.437, 8.864, 11.255], [9.539, 5.99, 7.407], [3.376, 6.123, 8.027], [2.587, 8.738, 12.142], [0.272, 5.155, 12.974], [9.103, 8.836, 6.549], [2.366, 9.978, 13.273], [0.418, 2.038, 9.521], [10.342, 3.314, 7.448], [9.563, 1.943, 11.493], [6.196, 3.289, 11.832], [9.23, 7.217, 6.363], [3.611, 1.941, 11.65], [7.533, 9.147, 12.923], [4.511, 5.292, 10.237], [9.359, 4.167, 9.585], [10.205, 3.119, 10.587], [4.172, 0.146, 9.405], [2.238, 7.204, 11.861], [5.408, 4.507, 12.577], [0.817, 6.611, 12.36], [1.048, 4.64, 14.256], [8.832, 6.706, 14.411], [7.96, 9.428, 8.643], [0.361, 4.122, 11.667], [7.435, 0.828, 10.534], [6.523, 4.466, 6.152], [3.907, 4.44, 6.014], [3.986, 0.092, 6.26], [6.938, 9.843, 10.036], [1.427, 7.761, 6.186], [8.323, 10.082, 7.217], [3.138, 3.514, 11.707], [3.356, 6.149, 12.421], [5.176, 6.732, 6.252], [1.083, 5.178, 8.838], [6.45, 5.825, 8.37], [5.37, 0.556, 8.399], [5.631, 9.792, 18.552], [5.808, 6.063, 20.859], [7.542, 4.241, 22.744], [7.555, 0.352, 18.829], [0.811, 5.336, 16.204], [5.273, 1.139, 15.299], [7.543, 8.022, 24.123], [0.547, 6.775, 22.541], [4.043, 4.246, 22.753], [5.793, 5.357, 23.027], [4.041, 8.024, 24.128], [9.202, 5.559, 20.802], [5.793, 0.113, 23.035], [0.543, 4.246, 22.753], [9.292, 1.476, 24.516], [4.392, 8.466, 19.356], [2.292, 1.48, 24.523], [4.042, 2.776, 24.147], [5.793, 1.478, 24.513], [0.82, 7.214, 20.245], [9.327, 4.491, 18.86], [2.318, 0.493, 20.934], [2.293, 9.173, 24.56], [2.292, 3.925, 24.566], [8.121, 2.985, 19.238], [2.747, 2.624, 19.556], [9.289, 3.921, 24.565], [0.545, 9.5, 22.743], [4.035, 1.527, 22.56], [9.483, 8.236, 20.295], [2.291, 6.73, 24.506], [7.113, 8.374, 19.198], [7.541, 1.523, 22.558], [7.507, 6.535, 15.297], [5.688, 2.809, 20.712], [5.796, 0.154, 20.855], [1.616, 8.101, 18.592], [7.233, 7.398, 17.137], [2.307, 6.735, 16.16], [4.03, 6.776, 22.542], [7.62, 6.807, 20.394], [0.544, 8.023, 24.128], [5.795, 9.169, 24.555], [2.293, 0.119, 23.041], [7.543, 9.496, 22.737], [2.342, 8.062, 21.072], [0.842, 10.113, 13.522], [4.041, 9.5, 22.743], [3.296, 7.645, 17.591], [0.542, 2.776, 24.148], [4.18, 1.567, 20.425], [9.294, 6.726, 24.495], [0.644, 1.41, 20.344], [9.292, 5.356, 23.027], [2.292, 5.363, 23.032], [3.899, 6.935, 20.515], [7.849, 5.97, 18.511], [5.796, 3.922, 24.566], [0.094, 0.257, 18.72], [4.812, 1.057, 18.593], [5.791, 6.729, 24.494], [0.544, 1.528, 22.56], [7.542, 2.774, 24.144], [0.333, 3.272, 19.679], [9.268, 0.568, 20.889], [9.291, 9.166, 24.553], [0.561, 5.74, 18.674], [7.296, 1.69, 20.454], [9.294, 0.113, 23.036], [2.129, 4.087, 17.073], [7.541, 6.769, 22.539], [2.129, 4.42, 19.051], [8.988, 8.722, 17.455], [5.336, 7.095, 17.059], [8.23, 6.336, 10.866], [9.684, 4.31, 16.909], [7.718, 2.073, 16.544], [9.064, 9.652, 19.033], [10.116, 6.845, 15.326], [6.567, 9.436, 16.622], [2.231, 5.502, 20.884], [2.651, 1.457, 16.897], [5.136, 9.878, 15.333], [4.513, 4.966, 15.55], [0.182, 9.824, 10.878], [3.541, 5.922, 18.758], [0.66, 9.228, 16.058], [4.057, 9.508, 16.952]]}, "structure_after_r2SCAN": {"cell_angstrom": [10.5, 10.5, 30.0], "elements": "O O Si Si Si Si O Si O O O Si O O O O O O O O Si Si Si Si O O O O O O O Si O O O O O O Si O Si O O O Si Si Si Si O O Si Si Si O O O Si O O O O O O Si Si Si O O O O O O Hf O O O Hf O Hf O O Hf Hf O Hf O O O O Hf O Hf Hf O O O O O O O O O O O O O O O O Hf O O Hf Hf O Hf O O O O Hf Hf Hf O Hf Hf Hf Hf O O O O O O Hf O O O O Hf Hf O O Hf O O Rb O Rb Ta O O O Rb Ta Rb Rb O Rb O", "tags": "0100001111100111010100100100001000100110110110111110111110110001001100001121112222212221222111221122212121111112122221121212122112112221121121211111111111111111", "positions_angstrom": [[1.488, 1.186, 7.233], [3.461, 1.393, 10.095], [5.208, 3.607, 6.578], [2.001, 6.512, 8.798], [0.108, 1.765, 7.928], [2.524, 10.424, 7.008], [9.258, 5.461, 13.241], [8.137, 1.357, 11.909], [5.214, 2.029, 11.79], [2.874, 0.981, 12.547], [7.482, 2.698, 12.559], [10.142, 4.735, 8.228], [2.964, 9.984, 8.526], [8.69, 7.996, 13.258], [5.264, 9.658, 10.194], [8.275, 0.12, 12.909], [0.076, 7.246, 5.434], [6.233, 9.112, 13.687], [6.92, 10.474, 6.446], [3.489, 9.646, 14.305], [5.449, 0.636, 6.78], [6.545, 5.991, 6.719], [4.078, 4.932, 11.753], [3.738, 6.014, 6.442], [5.057, 3.62, 8.194], [6.605, 3.867, 10.319], [7.717, 6.801, 5.963], [5.443, 2.107, 6.101], [2.614, 6.814, 5.61], [1.752, 9.341, 6.076], [2.25, 7.173, 10.199], [5.653, 4.68, 9.257], [9.348, 0.839, 7.419], [1.266, 7.563, 7.802], [7.456, 8.849, 11.216], [9.539, 5.99, 7.407], [3.376, 6.123, 8.027], [2.539, 8.796, 12.063], [0.346, 5.137, 12.935], [9.103, 8.836, 6.549], [2.389, 10.03, 13.227], [0.423, 2.034, 9.504], [10.342, 3.314, 7.448], [9.552, 1.939, 11.457], [6.201, 3.293, 11.826], [9.23, 7.217, 6.363], [3.608, 1.995, 11.61], [7.59, 9.111, 12.894], [4.544, 5.33, 10.228], [9.355, 4.164, 9.569], [10.212, 3.111, 10.572], [4.172, 0.146, 9.405], [2.273, 7.24, 11.84], [5.455, 4.538, 12.557], [0.865, 6.591, 12.28], [1.163, 4.587, 14.156], [8.992, 6.725, 14.334], [7.96, 9.428, 8.643], [0.402, 4.108, 11.611], [7.421, 0.83, 10.513], [6.523, 4.466, 6.152], [3.907, 4.44, 6.014], [3.986, 0.092, 6.26], [6.935, 9.84, 10.037], [1.427, 7.761, 6.186], [8.323, 10.082, 7.217], [3.173, 3.575, 11.662], [3.43, 6.235, 12.385], [5.176, 6.732, 6.252], [1.083, 5.178, 8.838], [6.45, 5.825, 8.37], [5.37, 0.556, 8.399], [5.73, 9.896, 18.5], [5.972, 6.121, 20.68], [7.68, 4.304, 22.569], [7.665, 0.465, 18.68], [0.973, 5.353, 16.128], [5.371, 1.174, 15.135], [7.68, 8.084, 23.948], [0.685, 6.838, 22.366], [4.18, 4.309, 22.578], [5.931, 5.42, 22.852], [4.178, 8.087, 23.953], [9.355, 5.653, 20.603], [5.93, 0.176, 22.86], [0.68, 4.308, 22.578], [9.43, 1.539, 24.34], [4.556, 8.45, 19.191], [2.429, 1.543, 24.348], [4.18, 2.839, 23.972], [5.93, 1.541, 24.338], [0.963, 7.273, 20.081], [9.41, 4.57, 18.674], [2.444, 0.509, 20.766], [2.43, 9.236, 24.384], [2.43, 3.988, 24.391], [8.171, 3.095, 19.022], [2.724, 2.616, 19.457], [9.426, 3.984, 24.39], [0.683, 9.562, 22.568], [4.172, 1.59, 22.385], [9.643, 8.333, 20.119], [2.429, 6.793, 24.331], [7.262, 8.493, 19.08], [7.679, 1.586, 22.383], [7.696, 6.605, 15.24], [5.775, 2.877, 20.505], [5.902, 0.231, 20.633], [1.779, 8.104, 18.411], [7.377, 7.542, 17.037], [2.507, 6.7, 15.983], [4.168, 6.838, 22.367], [7.776, 6.909, 20.255], [0.682, 8.086, 23.952], [5.932, 9.232, 24.38], [2.43, 0.182, 22.865], [7.68, 9.558, 22.561], [2.494, 8.08, 20.887], [0.869, 10.169, 13.524], [4.178, 9.563, 22.568], [3.456, 7.633, 17.428], [0.68, 2.839, 23.972], [4.262, 1.631, 20.269], [9.431, 6.789, 24.32], [0.81, 1.502, 20.187], [9.43, 5.419, 22.852], [2.43, 5.426, 22.856], [4.053, 6.926, 20.344], [7.98, 6.094, 18.352], [5.933, 3.985, 24.39], [0.228, 0.37, 18.539], [4.824, 1.12, 18.415], [5.928, 6.792, 24.318], [0.682, 1.591, 22.385], [7.68, 2.837, 23.968], [0.388, 3.365, 19.521], [9.396, 0.637, 20.692], [9.429, 9.229, 24.378], [0.688, 5.78, 18.426], [7.407, 1.806, 20.287], [9.432, 0.176, 22.861], [2.247, 4.054, 16.948], [7.678, 6.832, 22.364], [2.194, 4.444, 18.927], [9.103, 8.874, 17.299], [5.49, 7.199, 16.862], [8.167, 6.289, 10.943], [9.777, 4.349, 16.719], [8.091, 1.953, 16.341], [9.194, 9.784, 18.913], [10.34, 6.882, 15.134], [6.662, 9.566, 16.533], [2.356, 5.542, 20.693], [2.624, 1.429, 16.773], [5.216, 9.918, 15.27], [4.876, 4.661, 16.055], [0.033, 9.676, 11.071], [3.7, 5.893, 18.57], [0.842, 9.21, 16.025], [4.117, 9.556, 16.822]]}, "run_times": ["melt and quench of 2 cells with the learned potential PET-MAD, 64 runs (160 atoms): 2,483 to 6,581 s each on 4 vCPUs (AMD EPYC, Intel Xeon).", "r²SCAN relaxation, 122 runs (160 atoms): 119 to 1,539 s each on 16 vCPUs (AMD EPYC, Intel Xeon).", "HSE06 single point, 3 runs (160 atoms): 380 to 467 s each on 16 vCPUs (AMD EPYC)."]}